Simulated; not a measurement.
{"series": "Adatoms on Al(111) with Cr in a quarter of its top layer", "what_changes": "the adatom", "about": "These values are gathered from the members' own records, and the series may have further members that aren't given here. A pair of members is compared in the methods that have both. The methods disagree on it if two put it in opposite orders, each by more than any stated margin, and it's otherwise too close to tell if one is within that margin. Signs are counted likewise. A percentage is null where the mean size is within the margin. Agreement between methods doesn't show that they're right.", "quantities": [{"quantity": "barrier for hopping, in the easiest direction, in eV", "methods_and_checks": ["Plane-wave PAW in the DFT code. Sites and paths were searched on a learned potential that was corrected to each member's first method, and were converged in every semilocal one, while any hybrid's values are single points. A barrier for hopping is the highest saddle on the lowest route that was found from the adatom's lowest site to a copy of it, less that site's energy. On flat faces, mostly of metals, r²SCAN+rVV10's barriers have a median error of 26% against 87 measurements, which misses our mark of 20%. No strained, capped, alloyed or partly covered metal was among them."], "members": [{"member": "Al", "PBEsol": 0.288, "r²SCAN+rVV10": 0.129, "RPBE": 0.133}, {"member": "Co", "note": "Its own record lists a doubt, and the adatom is only metastable on the surface. A rearranged structure has an adsorption energy of -5.65 eV in PBEsol.", "PBEsol": 1.415, "RPBE": 0.804}, {"member": "Cu", "note": "Its own record lists a doubt, and the adatom is only metastable on the surface. A rearranged structure has an adsorption energy of -3.37 eV in PBEsol.", "PBEsol": 0.236, "r²SCAN+rVV10": 0.117, "RPBE": 0.119}, {"member": "Mo", "note": "Its own record lists a doubt, and the adatom is only metastable on the surface. A rearranged structure has an adsorption energy of -6.00 eV in PBEsol.", "PBEsol": 2.748, "RPBE": 1.923}, {"member": "W", "note": "Its own record lists a doubt, and the adatom is only metastable on the surface. A rearranged structure has an adsorption energy of -7.53 eV in PBEsol.", "PBEsol": 3.015, "r²SCAN+rVV10": 1.667, "RPBE": 2.186}], "agreement": {"margin": 0.02, "all methods": {"on_each_member's_sign": {"agree": 5, "disagree": 0}, "on_each_pair's_order": {"agree": 9, "disagree": 0, "too_close_to_tell": 1}}, "RPBE against PBEsol": {"on_each_member's_sign": {"agree": 5, "disagree": 0}, "on_each_pair's_order": {"agree": 9, "disagree": 0, "too_close_to_tell": 1}, "mean_difference": -0.507, "mean_absolute_difference_as_percent_of_the_mean_size": 32.9, "mean_absolute_difference_in_changes_between_members_as_percent_of_their_mean_size": 26.1}, "r²SCAN+rVV10 against PBEsol": {"on_each_member's_sign": {"agree": 3, "disagree": 0}, "on_each_pair's_order": {"agree": 2, "disagree": 0, "too_close_to_tell": 1}, "mean_difference": -0.542, "mean_absolute_difference_as_percent_of_the_mean_size": 45.9, "mean_absolute_difference_in_changes_between_members_as_percent_of_their_mean_size": 44.2}}}, {"quantity": "barrier for exchange with a surface atom, in eV", "methods_and_checks": ["Plane-wave PAW in the DFT code. Sites and paths were searched on a learned potential that was corrected to each member's first method, and were converged in every semilocal one, while any hybrid's values are single points. In an exchange the adatom takes a surface atom's place, and that atom becomes the adatom. On flat faces, mostly of metals, r²SCAN+rVV10's barriers have a median error of 26% against 87 measurements, which misses our mark of 20%. No strained, capped, alloyed or partly covered metal was among them."], "members": [{"member": "Al", "PBEsol": 0.226, "r²SCAN+rVV10": 0.675, "RPBE": 0.352}, {"member": "Co", "note": "Its own record lists a doubt, and the adatom is only metastable on the surface. A rearranged structure has an adsorption energy of -5.65 eV in PBEsol.", "PBEsol": 0.247, "r²SCAN+rVV10": 0.457, "RPBE": 0.305}, {"member": "Cu", "note": "Its own record lists a doubt, and the adatom is only metastable on the surface. A rearranged structure has an adsorption energy of -3.37 eV in PBEsol.", "PBEsol": 0.306, "RPBE": 0.616}, {"member": "Mo", "note": "Its own record lists a doubt, and the adatom is only metastable on the surface. A rearranged structure has an adsorption energy of -6.00 eV in PBEsol.", "PBEsol": 0.545, "RPBE": 0.631}, {"member": "W", "note": "Its own record lists a doubt, and the adatom is only metastable on the surface. A rearranged structure has an adsorption energy of -7.53 eV in PBEsol.", "PBEsol": 0.527, "r²SCAN+rVV10": 0.498, "RPBE": 0.565}], "agreement": {"margin": 0.02, "all methods": {"on_each_member's_sign": {"agree": 5, "disagree": 0}, "on_each_pair's_order": {"agree": 5, "disagree": 3, "too_close_to_tell": 2}}, "RPBE against PBEsol": {"on_each_member's_sign": {"agree": 5, "disagree": 0}, "on_each_pair's_order": {"agree": 6, "disagree": 2, "too_close_to_tell": 2}, "mean_difference": 0.124, "mean_absolute_difference_as_percent_of_the_mean_size": 33.4, "mean_absolute_difference_in_changes_between_members_as_percent_of_their_mean_size": 66.7}, "r²SCAN+rVV10 against PBEsol": {"on_each_member's_sign": {"agree": 3, "disagree": 0}, "on_each_pair's_order": {"agree": 1, "disagree": 2}, "mean_difference": 0.21, "mean_absolute_difference_as_percent_of_the_mean_size": 68.8, "mean_absolute_difference_in_changes_between_members_as_percent_of_their_mean_size": 158.8}}}, {"quantity": "adsorption energy, in eV", "methods_and_checks": ["Plane-wave PAW in the DFT code. Sites and paths were searched on a learned potential that was corrected to each member's first method, and were converged in every semilocal one, while any hybrid's values are single points. An adsorption energy is from the clean slab and the free atom, and is negative where the atom binds. Against 26 measured adsorption energies of metal atoms, nearly all on metals, r²SCAN+rVV10's median error is 26% (0.53 eV; always guessing the measured median gives 15%), and it binds too strongly in 21. That misses our mark of 10%."], "members": [{"member": "Al", "PBEsol": -2.943, "r²SCAN+rVV10": -2.693, "RPBE": -2.307}, {"member": "Co", "note": "Its own record lists a doubt, and the adatom is only metastable on the surface. A rearranged structure has an adsorption energy of -5.65 eV in PBEsol.", "PBEsol": -5.231, "r²SCAN+rVV10": -3.162, "RPBE": -3.498}, {"member": "Cu", "note": "Its own record lists a doubt, and the adatom is only metastable on the surface. A rearranged structure has an adsorption energy of -3.37 eV in PBEsol.", "PBEsol": -3.133, "r²SCAN+rVV10": -2.976, "RPBE": -2.349}, {"member": "Mo", "note": "Its own record lists a doubt, and the adatom is only metastable on the surface. A rearranged structure has an adsorption energy of -6.00 eV in PBEsol.", "PBEsol": -5.596, "r²SCAN+rVV10": -3.427, "RPBE": -4.01}, {"member": "W", "note": "Its own record lists a doubt, and the adatom is only metastable on the surface. A rearranged structure has an adsorption energy of -7.53 eV in PBEsol.", "PBEsol": -6.734, "r²SCAN+rVV10": -4.772, "RPBE": -5.114}], "agreement": {"margin": 0.02, "all methods": {"on_each_member's_sign": {"agree": 5, "disagree": 0}, "on_each_pair's_order": {"agree": 10, "disagree": 0}}, "r²SCAN+rVV10 against PBEsol": {"on_each_member's_sign": {"agree": 5, "disagree": 0}, "on_each_pair's_order": {"agree": 10, "disagree": 0}, "mean_difference": 1.32, "mean_absolute_difference_as_percent_of_the_mean_size": 28.0, "mean_absolute_difference_in_changes_between_members_as_percent_of_their_mean_size": 58.2}, "RPBE against PBEsol": {"on_each_member's_sign": {"agree": 5, "disagree": 0}, "on_each_pair's_order": {"agree": 10, "disagree": 0}, "mean_difference": 1.27, "mean_absolute_difference_as_percent_of_the_mean_size": 26.9, "mean_absolute_difference_in_changes_between_members_as_percent_of_their_mean_size": 30.2}}}]}